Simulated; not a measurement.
{"formula": "Co3Ta2S8", "space_group": "Pbam", "property": "electric field gradients and quadrupole couplings", "method": {"name": "r²SCAN", "program": "dft", "known_error": "In our tests on 74 crystals, none a known magnet or with a U, 83 quadrupole couplings lay typically 10% from the measured ones, but small ones can be far off, and in four salts with nearly degenerate d orbitals Fe's Mössbauer splittings were mostly 1.6 to 3 times too large."}, "notes": ["The gradients are for atoms at rest. Vzz is the tensor's principal value of largest size. A coupling is the size of eQVzz/h, for the isotope's tabulated quadrupole moment Q (Stone, IAEA, INDC(NDS)-0833, 2021). A site's number counts its element's sites in the structure's order.", "Spin–orbit coupling is left out, which can move the gradients at and beside Ta. In our tests it moved some heavy elements' by next to nothing, and Bi's in Bi₂Se₃ by over half.", "The gradients are those of the magnetic state, whose order, uneven filling of the orbitals or slight distortion can give a site a gradient or an asymmetry that the structure's symmetry forbids. Where it makes a site's atoms differ, the largest is given. An NQR line leaves out the hyperfine field of that order, which would split it.", "The remaining notes are on the crystal's structure and ground state.", "Without a U, r²SCAN can turn an insulating sulfide or selenide with moments into a metal, as r²SCAN did GaV₄S₈ in our tests, though most such metals had no gap in HSE06 either.", "r²SCAN can give a metal moments that are too large, or that the real one lacks, and can choose the wrong order."], "caution": "Some of these results are doubtful; see the notes after them.", "structure": {"cell": {"a": 10.379, "b": 14.386, "c": 3.276}, "sites": [["Co", "2a", 0, 0, 0], ["Co", "4g", 0.1436, 0.2667, 0], ["Ta", "4h", 0.1897, 0.8751, 0.5], ["S", "4g", 0.0147, 0.8461, 0], ["S", "4g", 0.2125, 1.0011, 0], ["S", "4h", 0.0769, 0.361, 0.5], ["S", "4h", 0.2314, 0.7099, 0.5]], "relaxed_in": "r²SCAN", "starting_structure": "a guess, made by putting other elements into another crystal's structure, and relaxing or resizing it with learned potentials"}, "values": {"sites": {"Co1": {"Vzz_1e21_V_per_m2": -6.21, "asymmetry": 0.47, "Vzz_axis": "at 60° to its shortest bond (to S)", "isotope": "59Co", "quadrupole_coupling_size_MHz": 63.0, "highest_NQR_line_MHz": 13.2}, "Co2": {"Vzz_1e21_V_per_m2": -7.73, "asymmetry": 0.76, "Vzz_axis": "at 49° to its shortest bond (to S)", "isotope": "59Co", "quadrupole_coupling_size_MHz": 78.5, "highest_NQR_line_MHz": 15.8}, "Ta": {"Vzz_1e21_V_per_m2": -14.3, "asymmetry": 0.12, "isotope": "181Ta", "quadrupole_coupling_size_MHz": 1095, "highest_NQR_line_MHz": 234}, "S1": {"Vzz_1e21_V_per_m2": 2.83, "asymmetry": 0.94, "isotope": "33S", "quadrupole_coupling_size_MHz": 4.74, "highest_NQR_line_MHz": 2.7}, "S2": {"Vzz_1e21_V_per_m2": 4.73, "asymmetry": 0.69, "isotope": "33S", "quadrupole_coupling_size_MHz": 7.94, "highest_NQR_line_MHz": 4.28}, "S3": {"Vzz_1e21_V_per_m2": 4.94, "asymmetry": 0.34, "isotope": "33S", "quadrupole_coupling_size_MHz": 8.29, "highest_NQR_line_MHz": 4.22}, "S4": {"Vzz_1e21_V_per_m2": 4.91, "asymmetry": 0.71, "isotope": "33S", "quadrupole_coupling_size_MHz": 8.23, "highest_NQR_line_MHz": 4.45}}}, "ground_state": {"method": "r²SCAN", "program": "dft", "energy_above_hull_meV_per_atom": 72, "magnetic_order": "ferromagnetic"}, "notes_on_the_results": {"notes": ["By Löwdin's projections, Co1's d orbitals hold 7.77 electrons, and dxy + dx²−y² − (dxz + dyz)/2 − dz² is −0.05, with z along the axis of Vzz; Co2's d orbitals hold 7.70 electrons, and dxy + dx²−y² − (dxz + dyz)/2 − dz² is −0.25, with z along the axis of Vzz. These counts move charge from anions to cations, so they compare only between sites with like neighbours, and to about 0.03 electron. A positive imbalance makes Vzz more positive, but uneven p orbitals, which aren't counted, often outweigh it.", "At Ta, S1, S2, S3 and S4, a coarser mesh of k-points may change the gradient by up to a quarter, or by 0.04 × 10²¹ V/m² where it is small.", "Where the asymmetry is near 1, Vzz's sign and axis say little."]}, "run_times": {"this_property": ["r²SCAN single point with electric field gradients, 2 runs (26 atoms, spin-polarised): 79 s (108 k-points) and 1.9 min (216 k-points) on 16 vCPUs (AMD EPYC).", "r²SCAN single point (26 atoms, 192 k-points, spin-polarised): 1.8 min on 16 vCPUs (AMD EPYC).", "Together these used 80 vCPU-minutes."]}}